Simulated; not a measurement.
{"formula": "Ti4InBi", "space_group": "Cmmm", "property": "Bader charges", "method": {"name": "r²SCAN, with Bader's analysis of the density", "program": "our DFT code", "known_error": "In our tests on over 100 crystals, our DFT code's and VASP's mean charges of an element differed by 0.01 e in the median, and by about 0.3 e at most, in perchlorates, where our DFT code's match a calculation with all the electrons."}, "notes": ["Sites are numbered by element in the order of the structure's list, and are given only where an element's atoms differ by 0.05 e or more.", "A Bader charge is not an oxidation state: in a salt it's usually smaller, and in an alloy it also counts how the atoms share the space.", "Our own script averages the atoms' charges, and gives any maximum of the density on a bond between two like atoms of a non-metal or metalloid to those atoms.", "Electrons between the atoms, as in an electride, count as an atom's unless the density has a maximum there.", "The values leave out spin–orbit coupling."], "caution": "The crystal's structure or ground state is in some doubt; see the notes after the results.", "values": {"mean_charges_e": {"Ti": 0.57, "In": -1.06, "Bi": -1.21}, "charges_of_unlike_sites_e": {"Ti1": 0.6, "Ti2": 0.54}, "mean_basin_volumes_Å3": {"Ti": 15.0, "In": 25.1, "Bi": 28.6}}, "structure": {"cell": {"a": 4.989, "b": 9.339, "c": 4.883}, "sites": [["Ti", "4i", 0, 0.3244, 0], ["Ti", "4j", 0, 0.1719, 0.5], ["In", "2a", 0, 0, 0], ["Bi", "2c", 0.5, 0, 0.5]], "relaxed_in": "r²SCAN", "starting_structure": "a calculated one from the Open Quantum Materials Database"}, "ground_state": {"method": "r²SCAN", "program": "our DFT code", "energy_above_hull_meV_per_atom": 57, "magnetic_order": "antiferromagnetic", "kind_of_order_is_decided_in_this_method": false}, "notes_on_the_results": {"notes": ["The remaining notes are on the crystal's structure and ground state.", "The magnetic order is undecided, since the lowest states are too close to rank with confidence. DFT often gives a metal weak moments that the real one lacks, so this one's may not be real."]}, "run_times": {"this_property": ["Our DFT code, r²SCAN single point with Bader charges (6 atoms, 864 k-points, spin-polarised): 46 s on 16 vCPUs (AMD EPYC)."]}}